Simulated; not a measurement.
{"formula": "LiScO2", "space_group": "I4_1/amd", "property": "point defect", "of": {"defect": "N on O's site"}, "method": {"name": "r²SCAN supercell at one k-point, searched from several starting structures in PBEsol, relaxed in VASP, given its energies by single points in our DFT code, corrected for its size, and set against HSE06's band edges", "program": "VASP 6.6.1 for the supercells' structures, with our DFT code for their energies, our DFT code for the band edges and the permittivity, our DFT code for the search for higher spins, and pydefect 0.10.1 for the correction", "known_error": "Twenty-four acceptors' levels were 0.26 eV from measured ones on average, and mostly too deep; formation energies were 0.5 eV off for Schottky and Frenkel pairs, nearly all in halides, and a like calculation of neutral oxygen vacancies was 0.8 eV off. All those tests but the oxygen vacancies' had VASP's energies for the supercells, and not our DFT code's. For those energies the cells weren't relaxed again in our DFT code, which would usually change the energies only slightly. A capture's relaxation and emission peak are more sensitive to that."}, "notes": ["Charges from +3 to −1 were calculated, in a supercell of 96 atoms whose images lie 10.0 Å apart. There, at one mean-value k-point, away from Γ, VASP relaxed 21 defect structures with PBEsol, and then, with r²SCAN, the best at each charge that the defect held. A relaxation stops, often at its first step in the second functional, once it is predicted to gain under 4 meV more in the first or 8 meV in the second, and that gain is counted. One that runs out of steps may have up to 50 meV left. The size correction (after Kumagai and Oba) uses a static permittivity of 17 to 35 by axis.", "The remaining notes are on the crystal's structure and ground state.", "The gap in r²SCAN is typically 20 to 30% too narrow, by our tests."], "caution": "The crystal's structure or ground state is in some doubt; see the notes after the results.", "values": {"host_band_gap_eV": 5.75, "stable_charges": null, "transition_levels": [{"charges": "+3/+2", "above_valence_band_eV": null, "below_conduction_band_eV": null}, {"charges": "+2/+1", "above_valence_band_eV": null, "below_conduction_band_eV": null}, {"charges": "+1/0", "above_valence_band_eV": null, "below_conduction_band_eV": null}, {"charges": "0/-1", "above_valence_band_eV": 2.13, "below_conduction_band_eV": 3.62}], "formation_energy_with_fermi_level_at_valence_band_top_eV": {"+3": null, "+2": -0.48, "+1": null, "0": 2.3, "-1": 4.43}, "formation_energy_with_fermi_level_in_mid_gap_eV": 1.55, "growth_for_these_energies": {"favours_the_defect": "most", "chemical_potentials_from_elements_at_0_K_eV": {"N": -1.03, "O": -4.46}, "in_equilibrium_with": ["N₂ gas at 1000 K and 1 bar", "solid Li₂O from the Materials Project", "solid ScN from the Materials Project"]}, "unpaired_electrons": {"+3": null, "+2": 1, "+1": null, "0": 1, "-1": 0}, "capture_of_a_carrier": {"charge_before": 0, "captures": "electron", "zero_phonon_line_eV": 3.62, "relaxation_energy_eV": null, "mean_phonon_energy_meV": null, "huang_rhys_factor": null, "classical_barrier_to_nonradiative_capture_eV": null, "emission_peak_if_radiative_eV": null, "emission_width_at_300_K_eV": null}}, "structure": {"origin_choice": 2, "cell": {"a": 4.18, "c": 9.277}, "sites": [["Li", "4a", 0, 0.75, 0.125], ["Sc", "4b", 0, 0.25, 0.375], ["O", "8e", 0, 0.25, 0.1461]], "relaxed_in": "r²SCAN", "starting_structure": "a calculated one from the Materials Project"}, "ground_state": {"method": "r²SCAN", "program": "our DFT code", "energy_above_hull_meV_per_atom": 0, "magnetic_order": "none"}, "notes_on_the_results": {"notes": ["Aligned by the mean electrostatic potential, HSE06's valence-band top lies 0.72 eV below r²SCAN's, and its conduction-band bottom 0.49 eV above r²SCAN's, whose gap is 4.55 eV with the supercell's settings. Unless it is said below, a deep level stays put while those edges move, so its depth changes by that edge's shift.", "The formation energies and levels are from single points in our DFT code with r²SCAN, at the same k-point, on the structures that VASP relaxed: the perfect cell's and the defect's at charges of +3, +2, +1, 0 and −1. The elements' energies are our DFT code's too, as the chemical potentials are. The structures, the spins, the orbitals that decide which states count and the relaxation that follows a capture are VASP's. So are r²SCAN's own gap and band edges above, and the energy by which the perfect crystal traps a carrier, which therefore compares only roughly with the energies here.", "At a charge of −1, it has 3 Sc at 2.07 Å and 3 Li at 2.07 to 2.22 Å, where O had 3 Li at 2.10 to 2.52 Å and 3 Sc at 2.11 Å. At a charge of 0, with one unpaired electron and 70% of the atoms' spin on one N, it has 3 Sc at 2.16 to 2.23 Å and 3 Li at 2.19 to 2.24 Å, where O had 3 Li at 2.10 to 2.52 Å and 3 Sc at 2.11 Å. At a charge of +1, with two unpaired electrons and 69% of the atoms' spin on one N, it has 3 Sc at 2.20 to 2.36 Å and 3 Li at 2.25 to 2.57 Å, where O had 3 Li at 2.10 to 2.52 Å and 3 Sc at 2.11 Å. At a charge of +2, with one unpaired electron and 64% of the atoms' spin on one N, it has 1 O at 1.42 Å and 2 Sc at 2.14 to 2.16 Å, where O had 3 Li at 2.10 to 2.52 Å and 3 Sc at 2.11 Å (of which 3 Li are now 2.32 to 3.28 Å away and 1 Sc is now 2.67 Å away), and lies 0.6 Å off the site, and one O atom has moved 0.8 Å towards the defect's site. At a charge of +3, with two unpaired electrons and 83% of the atoms' spin on one N and one O, it has 1 O at 1.29 Å and 2 Sc at 2.14 Å, where O had 3 Li at 2.10 to 2.52 Å and 3 Sc at 2.11 Å (of which 3 Li are now 2.66 to 3.78 Å away and 1 Sc is now 3.26 Å away), and lies 1.1 Å off the site.", "Where a closed shell's last filled and first empty orbitals lay close in energy and were at least partly localised, our DFT code relaxed it in r²SCAN both without spin and as a triplet. For the charge of +3, where they lay 0.91 eV apart, the triplet was then relaxed in VASP too, and there it lies 0.12 eV lower than the closed shell, and so takes its place. So the spin at +3 is unsure in r²SCAN. No state with opposed spins and no net moment was sought.", "At a charge of 0 the defect can capture an electron from the conduction-band bottom, which frees 3.62 eV. The energy that the atoms then give to phonons is too sensitive to the small forces that were left on the initial structure, so it isn't given, and nor is what follows from it. Any error in HSE06's gap passes into these energies. The electron is taken from its band's edge, though by this method it first traps itself in this crystal, by 0.19 eV, which would lower the zero-phonon line by as much.", "This method gives each carrier all of its band edge's move from r²SCAN to HSE06, or none of it, though a carrier may really take a part. Carriers that several atoms near the defect share are given none, which may leave the calculated state too low at a charge of +3 and +1. That leaves the list of stable charges and the levels (+2/+1) and (+1/0) unsettled.", "N₂ and O₂ are taken as no richer than at 1000 K and 1 bar, and all else is at 0 K. With the Fermi level near enough to the valence-band top, or less than 1.32 eV below the conduction-band bottom, its energy is below zero, so it would form until it had pushed the Fermi level back.", "The charge +1 came out stable by no more than this method's error, so it may not be stable at all. Each charge's spin was chosen at a k-point that splits degenerate levels, and in PBEsol unless another came close there or a triplet was run as above, so a higher one may be the true one. Only the nearest neighbours are listed, so longer bonds may be left out. HSE06 often makes so wide a gap too narrow, by a few tenths of an eV or, in the widest, by over 2 eV, so levels may lie further from one edge or both than is given, and one just inside the true gap may be missed. The edges' error also passes into the formation energies of charged states, and of those with a shallow or localised carrier.", "With two or more holes, this defect may have a lower structure than the search found, since the atoms around it can then bond or move in more ways than were tried. So the values that this is likeliest to change aren't given, and the others are for the structures that were found.", "The remaining notes are on the crystal's structure and ground state.", "Learned potentials relaxed some other structures of this formula and put them higher, and DFT didn't calculate them, so one may still be lower."]}, "run_times": {"this_property": ["Our DFT code, r²SCAN single point (8 atoms, 128 k-points): 4 s on 4 vCPUs (Intel Xeon 6975P-C).", "Our DFT code, HSE06 single point with band energies (8 atoms, 75 k-points, bands at 2 k-points): 14 s on 16 vCPUs (Intel Xeon).", "Our DFT code, r²SCAN single point with band energies (8 atoms, 245 k-points, bands at 4 k-points): 10 s on 4 vCPUs (Intel Xeon).", "Our DFT code, r²SCAN DFPT Γ-point phonons, permittivity and Born charges with their ground state (8 atoms, 128 k-points, further k-points of its own for the field's response): 22 s on 4 vCPUs (AMD EPYC).", "pydefect, finite-size charge corrections, 26 runs: 2 to 4 s each on 4 vCPUs (AMD EPYC), summing to 78 s.", "Our DFT code, r²SCAN relaxation of a supercell's atoms, to compare its spins, 2 runs (96 atoms, 1 k-point, 3 steps): 81 s and 1.7 min (spin-polarised) on 4 vCPUs (Intel Xeon).", "Our DFT code, r²SCAN single point, 6 runs (96 atoms, 1 k-point): from 18 s (charged cell) to 42 s (spin-polarised, charged cell) on 4 vCPUs (Intel Xeon), summing to 3.2 min.", "Its runs, timed or not, include those on the perfect crystal, and any on an element, but not those behind its hull of competing phases."]}}